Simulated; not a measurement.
{"formula": "LaRu2SnP", "space_group": "P4/nmm", "property": "electric field gradients and quadrupole couplings", "method": {"name": "r²SCAN", "program": "dft", "known_error": "In our tests on 74 crystals, 83 quadrupole couplings of various elements lay typically 10% from the measured ones, and within 25% four times in five, though small ones can be far off."}, "notes": ["The gradients are for atoms at rest. Vzz is the tensor's principal value of largest size. A coupling is the size of eQVzz/h, for the isotope's tabulated quadrupole moment Q (Stone, IAEA, INDC(NDS)-0833, 2021). A site's number counts its element's sites in the structure's order.", "Spin–orbit coupling is left out, which can move the gradients at and beside Sn. In our tests it moved some heavy elements' by next to nothing, and Bi's in Bi₂Se₃ by over half."], "structure": {"origin_choice": 2, "cell": {"a": 4.253, "c": 10.386}, "sites": [["La", "2c", 0.25, 0.25, 0.2356], ["Ru", "2a", 0.75, 0.25, 0], ["Ru", "2c", 0.25, 0.25, 0.664], ["Sn", "2b", 0.75, 0.25, 0.5], ["P", "2c", 0.25, 0.25, 0.8889]], "relaxed_in": "r²SCAN", "starting_structure": "a calculated one from the Open Quantum Materials Database"}, "values": {"sites": {"La": {"Vzz_1e21_V_per_m2": 7.35, "asymmetry": 0.0, "Vzz_axis": "along c", "isotope": "139La", "quadrupole_coupling_size_MHz": 36.6, "highest_NQR_line_MHz": 7.85}, "Ru1": {"Vzz_1e21_V_per_m2": 2.97, "asymmetry": 0.0, "isotope": "101Ru", "quadrupole_coupling_size_MHz": 33.0, "highest_NQR_line_MHz": 9.9}, "Ru2": {"Vzz_1e21_V_per_m2": -5.1, "asymmetry": 0.0, "isotope": "101Ru", "quadrupole_coupling_size_MHz": 56.8, "highest_NQR_line_MHz": 17.0}, "Sn": {"Vzz_1e21_V_per_m2": -12.3, "asymmetry": 0.0}, "P": {"Vzz_1e21_V_per_m2": -3.38, "asymmetry": 0.0}}}, "ground_state": {"method": "r²SCAN", "program": "dft", "energy_above_hull_meV_per_atom": 56, "magnetic_order": "none"}, "notes_on_the_results": {"notes": ["At Ru1, Ru2, Sn and P, a coarser mesh of k-points may change the gradient by up to a quarter, or by 0.04 × 10²¹ V/m² where it is small."]}, "run_times": {"this_property": ["r²SCAN single point with electric field gradients (10 atoms, 2,250 k-points): 19 s on 16 vCPUs (AMD EPYC).", "r²SCAN single point with electric field gradients (10 atoms, 968 k-points): 28 s on 4 vCPUs (AMD EPYC).", "Together these used 6.9 vCPU-minutes."]}}